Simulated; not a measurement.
{"title": "Electromigration barriers: the Si vacancy on RhSi(100)", "crystal": {"formula": "RhSi", "structure": "B20", "space group": "P2_13 (198)", "r²SCAN conventional cell's edges in Å, and its angles": [4.683, 4.683, 4.683, 90.0, 90.0, 90.0]}, "face": "An ideal cut, bare and relaxed, with no search for a reconstruction or segregation. It has Rh and Si outermost. Of this plane's 2 ideal cuts it's the lowest in r²SCAN, at the exact composition. Of the 5 densest lattice planes that were compared, this has the lowest r²SCAN surface energy, as the mean of a cut's two sides. Those cuts are all between whole layers. A face with only part of its top layer wasn't among them, and can be lower.", "method": "Plane-wave PAW DFT, in a periodic slab of 80 atoms, 7.8 Å thick, with its lowest layers held, about 15 Å of vacuum and a dipole correction, at the perfect crystal's lattice at 0 K, with no spin–orbit coupling or zero-point energy. The learned potential PET-MAD proposed the starting structures, and gives none of the values. Structures and vibrations are r²SCAN's, without spin, with 0.25 eV of Gaussian smearing and k-points about 0.21 Å⁻¹ apart. Energies are single points on an interpolated mesh that is twice as fine, extrapolated from 0.15 eV of smearing to none, each with a search for lower electronic and magnetic states at 0.30 Å⁻¹. PBEsol and RPBE take those structures, scaled to their own volumes of the crystal. The smooth cutoff's middle is 450 eV in r²SCAN and 360 eV in the others. The vibrations of the saddle of hop 3 were run separately, in 7 minutes on an H100, and aren't among its listed runs.", "lab_check": "This method missed its lab check. The main method differed from 11 measured barriers of a metal's own adatom, on faces of Al, Cu, Ir, Rh and W, by 22% on average (9 too high), and gave no value for 1 more. Our limit for passing is 20%. Vacancies, formation energies and compounds' faces are unchecked.", "our_tests": "In r²SCAN, on pure metals, larger slabs moved 47 defects' easiest barriers on average by 5% of their mean size (0.29 eV at most, and 8 by over 10%), their formation energies by 10% (0.22 eV, and 22), and 39 activation energies by 4% (0.28 eV, and 7). Denser k-points moved barriers and activation energies by under 1% on average, and δD's prefactor by up to twofold. Compounds' faces weren't tested so. A search can miss a lower form or route. ", "about": "As this defect travels it carries 1 Si atom the other way. A migration barrier is the highest saddle of the lowest route found on which the defect advances without end, over the lowest form that has the same atoms, which needn't lie on that route. How much it carries depends on its number too, so the activation energy adds its formation energy, with atoms taken from or given to the bulk. That is an effective energy at 300 °C, with the chemical potentials that the bulk's single defects set at the exact composition. δD is its number per area in equilibrium, with its vibrations' entropy, times its diffusion coefficient and an atom's volume, on a terrace with no steps or thermal expansion. Neither δD nor the activation energy is given where it forms for under 0.15 eV in this slab, since a face with so cheap a defect wouldn't stay as it was cut. Rates are from classical harmonic transition-state theory, with the forms in equilibrium with each other, and are poor for barriers under about 0.15 eV. All methods use r²SCAN's vibrations of all the free atoms, in which any mode under 0.8 THz counts as that, but for a saddle's unstable one. Diffusion is that of a walk on the listed hops. A hop with no prefactor of its own takes that of r²SCAN's limiting one, and a form with no vibrations of its own takes the entropy of r²SCAN's lowest. The walk's count of parallel paths can be threefold off. The temperatures stand for a working chip, an accelerated test and the hottest step in making its wiring, at zero pressure. The current's force isn't calculated here. Lengths are in Å, volumes in Å³, charges in e and moments in μB. Bader charges are rough, and are left out where the program found their basins unstable.", "search": {"about": "The potential tried hops of near atoms of either element into an empty site, and of two in a chain where one alone fell back. The defect had to stay within about 5 Å across, with at most three further misplaced atoms or empty sites, and no deeper than 1.6 Å. It sought no saddle over 7 eV. r²SCAN screened the likely hops by single points, and refined the lowest routes by climbing-image elastic bands.", "on the potential": {"forms": 33, "elastic bands": 67}, "in r²SCAN": {"single points": 12, "relaxations": 3, "elastic bands": 4}}, "effective formation energy of its lowest form, eV": {"r²SCAN": 0.6}, "supercell": [[4.6829, -9.3657, 0.0], [9.3657, 4.6829, 0.0], [0.0, 0.0, 23.0]], "top layers of the clean face, in r²SCAN": {"Si": {"mean Bader charge": 0.7}, "Rh": {"mean Bader charge": -0.8}}, "forms, with energies over each method's lowest": [{"form": 1, "energy, eV": {"r²SCAN": 0.0, "PBEsol": 0.0, "RPBE": 0.0}, "in r²SCAN": {"parts": [{"part": "Si vacancy", "site's depth under the top": 0.7, "neighbours": {"Rh": "1 at 2.48, 1 at 2.52, 1 at 2.55, 1 at 2.57, 1 at 2.63, 1 at 2.66", "Si": "1 at 2.76, 1 at 2.80, 3 at 2.91"}, "neighbours in the perfect cell": {"Rh": "1 at 2.42, 2 at 2.45, 1 at 2.50, 1 at 2.58, 1 at 2.66", "Si": "1 at 2.80, 1 at 2.90, 2 at 2.96, 1 at 2.98"}, "neighbours' mean Bader charges": {"Rh": -0.8, "Si": 0.8}}], "structure": {"elements, in order": "Si15Rh15Si24Rh25", "positions": [[6.2845, -6.2844, 6.5252], [3.0813, 0.7398, 7.387], [5.4227, -7.7641, 8.8667], [6.2845, -1.6016, 6.5252], [7.7642, -3.9431, 7.387], [5.4227, -3.0813, 8.8667], [6.2845, 3.0813, 6.5252], [7.7642, 0.7398, 7.387], [5.4227, 1.6016, 8.8667], [10.9673, -1.6016, 6.5252], [12.447, -3.9431, 7.387], [10.1055, -3.0813, 8.8667], [1.6016, -1.6016, 6.5252], [3.0813, -3.9431, 7.387], [10.1055, 1.6016, 8.8667], [5.3975, -8.6511, 6.5], [8.6511, -6.3097, 7.4122], [6.3097, -5.3975, 8.8414], [5.3975, -3.9683, 6.5], [8.6511, -1.6269, 7.4122], [6.3097, -0.7147, 8.8414], [5.3975, 0.7146, 6.5], [8.6511, 3.056, 7.4122], [10.9925, -5.3975, 8.8414], [10.0803, -3.9683, 6.5], [3.9682, -6.3097, 7.4122], [10.9925, -0.7147, 8.8414], [10.0803, 0.7146, 6.5], [3.9682, -1.6269, 7.4122], [1.6268, -0.7147, 8.8414], [8.6307, -5.416, 9.6841], [6.2601, -6.2836, 11.2285], [2.9965, 0.7865, 12.1112], [8.6138, -5.2968, 14.2243], [8.6315, -0.7338, 9.6779], [6.274, -1.5711, 11.2001], [7.7619, -3.9218, 12.0555], [5.4691, -3.0822, 13.622], [8.6062, -0.6279, 14.2375], [8.6315, 3.9514, 9.6797], [6.2776, 3.1032, 11.1997], [7.7521, 0.7547, 12.0544], [5.4485, 1.5926, 13.6327], [8.6187, 4.0796, 14.2045], [3.951, -5.4141, 9.6832], [10.9685, -1.5773, 11.2016], [12.4929, -3.9043, 12.0893], [10.1852, -3.0961, 13.6596], [3.9559, -5.3476, 14.215], [3.9447, -0.7265, 9.6851], [1.5934, -1.567, 11.2096], [3.0857, -3.9302, 12.0548], [10.1417, 1.5951, 13.6171], [3.8815, -0.6647, 14.2378], [7.7319, -7.7487, 9.7238], [5.3713, -8.6248, 11.1415], [8.64, -6.2697, 11.9994], [6.2931, -5.3211, 13.4466], [7.9258, -7.7282, 14.307], [7.7319, -3.0693, 9.7266], [5.3859, -3.92, 11.1571], [8.6483, -1.588, 12.0047], [6.2613, -0.7263, 13.4817], [7.8541, -3.0161, 14.2948], [7.7207, 1.6126, 9.7241], [5.3765, 0.7441, 11.1946], [8.6388, 3.0795, 11.9902], [10.9474, -5.4292, 13.4731], [7.8185, 1.639, 14.269], [12.4068, -3.0557, 9.7352], [10.09, -3.9329, 11.1965], [3.973, -6.2687, 12.0029], [10.9558, -0.6953, 13.4584], [12.4368, -3.0544, 14.2617], [3.0405, -3.0603, 9.7225], [10.0746, 0.747, 11.1681], [3.9487, -1.5899, 12.0087], [1.5562, -0.7823, 13.4755], [3.1474, -3.0569, 14.2847]]}}}, {"form": 2, "energy, eV": {"r²SCAN": 0.55, "PBEsol": 0.36, "RPBE": 0.43}, "in r²SCAN": {"parts": [{"part": "Si vacancy", "site's depth under the top": 0.0}]}}, {"form": 3, "energy, eV": {"r²SCAN": 1.61, "PBEsol": 1.79, "RPBE": 1.38}, "in r²SCAN": {"parts": [{"part": "Si vacancy", "site's depth under the top": 0.7}, {"part": "Si vacancy", "site's depth under the top": 0.0}, {"part": "Si on Rh's site", "site's depth under the top": 0.0}, {"part": "Rh adatom", "height over the top": 1.04, "straight beneath": "no atom", "neighbours": {"Si": "1 at 2.24, 2 at 2.27"}}], "the parts' distances from each other, from an antisite's lattice site": [4.02, 2.45, 3.98, 2.53, 3.19, 1.69], "other atoms far off any site, with that distance": [["Si", 0.61]]}}], "hops, with energies likewise": [{"hop": 1, "from form": 1, "to form": 2, "moves": ["Si goes 2.73 Å, from Si's site to Si's site"], "saddle, eV": {"r²SCAN": 1.14, "PBEsol": 1.04, "RPBE": 1.0}}, {"hop": 2, "from form": 2, "to form": 1, "moves": ["Si goes 2.83 Å, from Si's site to Si's site"], "saddle, eV": {"r²SCAN": 1.3, "PBEsol": 1.28, "RPBE": 1.2}, "r²SCAN Vineyard prefactor from form 1, THz": 26.0}, {"hop": 3, "from form": 3, "to form": 2, "moves": ["Si goes 1.93 Å, from Rh's site to Si's site", "Rh goes 1.67 Å, from off the sites to Rh's site"], "saddle, eV": {"r²SCAN": 1.66, "PBEsol": 1.8, "RPBE": 1.44}, "r²SCAN Vineyard prefactor from form 1, THz": 37.0}, {"hop": 4, "from form": 1, "to form": 3, "moves": ["Si goes 2.5 Å, from Si's site to Rh's site", "Rh goes 1.6 Å, from Rh's site to off the sites"], "saddle, eV": {"r²SCAN": 1.7, "PBEsol": 1.88, "RPBE": 1.49}, "r²SCAN Vineyard prefactor from form 1, THz": 54.0}], "directions": {"along [001]": {"the hops in one period of r²SCAN's route, each in some orientation and sense": [2, 1], "limiting hop": {"r²SCAN": 2, "PBEsol": 2, "RPBE": 2}, "migration barrier, eV": {"r²SCAN": 1.3, "PBEsol": 1.28, "RPBE": 1.2, "spread": "0.10 eV, or 8% of their mean size"}, "activation energy, with its formation, eV": {"r²SCAN": 1.91, "PBEsol": 2.15, "RPBE": 1.77, "spread": "0.39 eV, or 20% of their mean size"}, "rates": {"r²SCAN unstable mode, i THz": 2.7, "r²SCAN Vineyard prefactor from form 1, in the fixed cell, THz": 26.0, "log10 of the passages over one such saddle each way, per second, over the number of defects in the lowest form": {"100 °C": {"r²SCAN": -4.2, "PBEsol": -3.9, "RPBE": -2.8, "spread": 1.4}, "300 °C": {"r²SCAN": 1.9, "PBEsol": 2.2, "RPBE": 2.9, "spread": 1.0}, "400 °C": {"r²SCAN": 3.7, "PBEsol": 3.8, "RPBE": 4.4, "spread": 0.7}}}, "log10 of the defect's own diffusion coefficient at 300 °C, in cm²/s": {"r²SCAN": -12.7, "PBEsol": -12.5, "RPBE": -11.8}, "log10 of δD, in cm³/s": {"100 °C": {"r²SCAN": -35.8, "PBEsol": -39.1, "RPBE": -33.9, "spread": 5.2}, "300 °C": {"r²SCAN": -26.8, "PBEsol": -29.0, "RPBE": -25.6, "spread": 3.4}, "400 °C": {"r²SCAN": -24.3, "PBEsol": -26.2, "RPBE": -23.3, "spread": 2.9}}, "limiting saddle, in r²SCAN": {"moving atoms": [{"element": "Si", "off the straight line": 0.45, "neighbours": {"Rh": "2 at 2.24, 1 at 2.44"}, "Bader charge": 0.86}], "structure": {"elements, in order": "Si15Rh15Si24Rh25", "positions": [[6.2845, -6.2844, 6.5252], [3.0813, 0.7398, 7.387], [5.4227, -7.7641, 8.8667], [6.2845, -1.6016, 6.5252], [7.7642, -3.9431, 7.387], [5.4227, -3.0813, 8.8667], [6.2845, 3.0813, 6.5252], [7.7642, 0.7398, 7.387], [5.4227, 1.6016, 8.8667], [10.9673, -1.6016, 6.5252], [12.447, -3.9431, 7.387], [10.1055, -3.0813, 8.8667], [1.6016, -1.6016, 6.5252], [3.0813, -3.9431, 7.387], [10.1055, 1.6016, 8.8667], [5.3975, -8.6511, 6.5], [8.6511, -6.3097, 7.4122], [6.3097, -5.3975, 8.8414], [5.3975, -3.9683, 6.5], [8.6511, -1.6269, 7.4122], [6.3097, -0.7147, 8.8414], [5.3975, 0.7146, 6.5], [8.6511, 3.056, 7.4122], [10.9925, -5.3975, 8.8414], [10.0803, -3.9683, 6.5], [3.9682, -6.3097, 7.4122], [10.9925, -0.7147, 8.8414], [10.0803, 0.7146, 6.5], [3.9682, -1.6269, 7.4122], [1.6268, -0.7147, 8.8414], [8.634, -5.4148, 9.701], [6.3077, -6.2397, 11.2394], [3.1205, 0.7495, 12.1029], [5.4827, -7.7676, 13.622], [8.6211, -0.7427, 9.6852], [6.2657, -1.5893, 11.2048], [7.8273, -3.9554, 12.2254], [5.4769, -3.0964, 13.6574], [8.5278, -0.5541, 14.2299], [8.6288, 3.9497, 9.6798], [6.239, 3.0691, 11.2288], [7.6586, 0.7853, 12.0763], [4.8923, 2.7011, 14.3011], [8.6414, 4.0849, 14.2061], [3.9545, -5.4055, 9.6744], [10.9338, -1.5831, 11.2009], [12.4919, -3.869, 12.0167], [10.1176, -3.0807, 13.6506], [3.925, -5.3052, 14.23], [3.94, -0.7357, 9.6718], [1.5876, -1.5845, 11.1789], [3.056, -3.9357, 12.0448], [10.058, 1.5773, 13.6662], [3.9066, -0.7464, 14.2302], [7.7239, -7.7169, 9.7348], [5.4257, -8.599, 11.1868], [8.641, -6.3102, 12.0696], [6.2574, -5.3922, 13.4766], [7.7342, -7.9484, 14.3693], [7.7266, -3.0725, 9.7459], [5.4004, -3.9394, 11.1801], [8.6219, -1.5611, 12.0145], [6.1804, -0.742, 13.4393], [7.8259, -2.844, 14.3374], [7.723, 1.6149, 9.7155], [5.3448, 0.7267, 11.1137], [8.6476, 3.0752, 11.967], [11.0798, -5.2562, 13.4237], [7.7601, 1.6992, 14.2647], [12.4195, -3.0675, 9.7146], [10.0446, -3.9315, 11.1784], [3.9474, -6.2508, 11.9804], [10.9205, -0.7085, 13.4688], [12.5567, -2.9804, 14.2882], [3.0354, -3.073, 9.7178], [10.0387, 0.7399, 11.1707], [3.9393, -1.6245, 11.9835], [1.5383, -0.7803, 13.456], [3.0994, -3.0714, 14.2697]]}}}, "across [001]": {"the hops in one period of r²SCAN's route, each in some orientation and sense": [4, 3, 2], "limiting hop": {"r²SCAN": 4, "PBEsol": 4, "RPBE": 4}, "migration barrier, eV": {"r²SCAN": 1.7, "PBEsol": 1.88, "RPBE": 1.49, "spread": "0.39 eV, or 23% of their mean size"}, "activation energy, with its formation, eV": {"r²SCAN": 2.3, "PBEsol": 2.75, "RPBE": 2.06, "spread": "0.70 eV, or 29% of their mean size"}, "rates": {"r²SCAN unstable mode, i THz": 2.4, "r²SCAN Vineyard prefactor from form 1, in the fixed cell, THz": 54.0, "log10 of the passages over one such saddle each way, per second, over the number of defects in the lowest form": {"100 °C": {"r²SCAN": -9.3, "PBEsol": -11.7, "RPBE": -6.4, "spread": 5.3}, "300 °C": {"r²SCAN": -1.2, "PBEsol": -2.8, "RPBE": 0.6, "spread": 3.4}, "400 °C": {"r²SCAN": 1.0, "PBEsol": -0.3, "RPBE": 2.6, "spread": 2.9}}}, "log10 of the defect's own diffusion coefficient at 300 °C, in cm²/s": {"r²SCAN": -16.1, "PBEsol": -17.6, "RPBE": -14.2}, "log10 of δD, in cm³/s": {"100 °C": {"r²SCAN": -41.0, "PBEsol": -47.0, "RPBE": -37.6, "spread": 9.4}, "300 °C": {"r²SCAN": -30.2, "PBEsol": -34.0, "RPBE": -28.0, "spread": 6.0}, "400 °C": {"r²SCAN": -27.2, "PBEsol": -30.5, "RPBE": -25.3, "spread": 5.2}}, "limiting saddle, in r²SCAN": {"moving atoms": [{"element": "Si", "off the straight line": 0.34, "neighbours": {"Rh": "1 at 2.29, 1 at 2.34, 1 at 2.41", "Si": "1 at 2.70"}, "Bader charge": 0.79}, {"element": "Rh", "off the straight line": 0.28, "neighbours": {"Si": "1 at 2.20, 1 at 2.29, 1 at 2.31"}, "Bader charge": -1.14}], "structure": {"elements, in order": "Si15Rh15Si24Rh25", "positions": [[6.2845, -6.2844, 6.5252], [3.0813, 0.7398, 7.387], [5.4227, -7.7641, 8.8667], [6.2845, -1.6016, 6.5252], [7.7642, -3.9431, 7.387], [5.4227, -3.0813, 8.8667], [6.2845, 3.0813, 6.5252], [7.7642, 0.7398, 7.387], [5.4227, 1.6016, 8.8667], [10.9673, -1.6016, 6.5252], [12.447, -3.9431, 7.387], [10.1055, -3.0813, 8.8667], [1.6016, -1.6016, 6.5252], [3.0813, -3.9431, 7.387], [10.1055, 1.6016, 8.8667], [5.3975, -8.6511, 6.5], [8.6511, -6.3097, 7.4122], [6.3097, -5.3975, 8.8414], [5.3975, -3.9683, 6.5], [8.6511, -1.6269, 7.4122], [6.3097, -0.7147, 8.8414], [5.3975, 0.7146, 6.5], [8.6511, 3.056, 7.4122], [10.9925, -5.3975, 8.8414], [10.0803, -3.9683, 6.5], [3.9682, -6.3097, 7.4122], [10.9925, -0.7147, 8.8414], [10.0803, 0.7146, 6.5], [3.9682, -1.6269, 7.4122], [1.6268, -0.7147, 8.8414], [8.6226, -5.4067, 9.6705], [6.2555, -6.2818, 11.2313], [2.966, 0.7534, 12.0045], [8.2288, -6.2979, 14.4493], [8.6294, -0.7419, 9.6825], [6.2704, -1.5898, 11.2214], [7.8092, -3.9491, 12.1751], [5.4983, -3.0924, 13.6804], [8.6202, -0.6656, 14.2729], [8.6223, 3.947, 9.6785], [6.2617, 3.1122, 11.1942], [7.7905, 0.7427, 12.0683], [5.6263, 1.6846, 13.4308], [8.6279, 4.0545, 14.2129], [3.9502, -5.4127, 9.6883], [10.9518, -1.6002, 11.2178], [12.4996, -3.9092, 12.0935], [10.1821, -3.1161, 13.7236], [3.9711, -5.3284, 14.2149], [3.9454, -0.734, 9.6876], [1.5878, -1.5816, 11.1984], [3.09, -3.9288, 12.0605], [10.15, 1.6016, 13.6029], [3.8261, -0.6844, 14.3041], [7.7396, -7.7417, 9.7024], [5.3567, -8.6126, 11.1192], [8.5955, -6.3833, 12.0643], [6.3298, -5.3606, 13.4599], [9.282, -8.1339, 15.3268], [7.7186, -3.0674, 9.7499], [5.3813, -3.921, 11.1829], [8.6466, -1.5846, 12.0171], [6.2792, -0.7092, 13.4809], [7.8638, -2.9548, 14.3416], [7.7214, 1.6068, 9.7308], [5.3934, 0.7407, 11.1791], [8.6577, 3.0608, 11.9719], [11.0116, -5.376, 13.444], [7.8726, 1.6321, 14.3161], [12.3855, -3.0521, 9.7508], [10.0261, -3.9788, 11.1916], [3.9747, -6.2643, 12.0053], [10.9647, -0.703, 13.4628], [12.471, -3.0453, 14.2552], [3.0475, -3.054, 9.7301], [10.0944, 0.7345, 11.1668], [3.9448, -1.5721, 12.0324], [1.5764, -0.7194, 13.4336], [3.1251, -3.0487, 14.2848]]}}}}, "for reference, copper's vacancy on (111), calculated alike": {"migration barrier, eV": {"r²SCAN": 0.74, "PBEsol": 0.75, "RPBE": 0.63}, "activation energy, with its formation, eV": {"r²SCAN": 1.61, "PBEsol": 1.68, "RPBE": 1.35}}, "run_times": ["r²SCAN relaxation of the crystal, and its stresses in each functional, in the DFT code (8 atoms): 77 s on 16 vCPUs (AMD EPYC).", "r²SCAN relaxation of the clean face in the DFT code (16 atoms): 21 s on 16 vCPUs (AMD EPYC).", "r²SCAN relaxation, 4 runs (79 to 80 atoms): 33 to 251 s each on 16 vCPUs (AMD EPYC, Intel Xeon, Intel Xeon 6975P-C, Intel Xeon Platinum 8488C).", "r²SCAN single point, with a search for lower electronic states, in the DFT code, 6 runs (79 to 80 atoms): 19 to 29 s each on one H100.", "PBEsol single point, with a search for lower electronic states, in the DFT code, 3 runs (79 to 80 atoms): 110 to 249 s each on 16 vCPUs (AMD EPYC, Intel Xeon).", "RPBE single point, with a search for lower electronic states, in the DFT code, 4 runs (79 to 80 atoms): 94 to 310 s each on 16 vCPUs (AMD EPYC, Intel Xeon, Intel Xeon 6975P-C).", "r²SCAN vibrations in the DFT code (80 atoms): 110 s on one H100.", "search for forms and paths on a learned potential, 2 runs (79 atoms): 577 to 806 s each on 16 vCPUs (AMD EPYC, Intel Xeon).", "r²SCAN single points on proposed structures in the DFT code, 2 runs (79 atoms): 15 to 19 s each on one H100.", "r²SCAN climbing-image elastic band in the DFT code, 4 runs (79 atoms): 343 to 1,139 s each on 16 vCPUs (AMD EPYC, Intel Xeon 6975P-C).", "r²SCAN single point, with a search for lower electronic states, in the DFT code, 2 runs (79 atoms): 417 to 423 s each on 16 vCPUs (Intel Xeon, Intel Xeon 6975P-C).", "PBEsol single point, with a search for lower electronic states, in the DFT code, 5 runs (79 atoms): 13 to 15 s each on one H100.", "RPBE single point, with a search for lower electronic states, in the DFT code, 4 runs (79 atoms): 13 to 27 s each on one H100.", "r²SCAN vibrations, for some of the atoms, in the DFT code, 4 runs (79 atoms): 2,553 to 7,714 s each on 16 vCPUs (AMD EPYC, AMD EPYC 9755, Intel Xeon, Intel Xeon 6975P-C).", "r²SCAN vibrations, for some of the atoms, in the DFT code, 8 runs (79 atoms): 106 to 120 s each on one H100."]}